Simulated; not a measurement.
{"formula": "Sr6ScCr(BO3)6", "space_group": "R-3", "property": "lattice thermal conductivity", "of": {"temperature_K": 600}, "method": {"name": "the phonons' Boltzmann equation with three-phonon, four-phonon and isotope scattering but none by spins, and wave-like tunnelling between branches, on forces from r²SCAN+U", "program": "The DFT code, phono3py 4.13 and FourPhonon 1.3, with our own scripts for the force constants", "known_error": "In our test of r²SCAN near 300 K on 7 crystals with such strongly damped phonons, it was typically a factor of 1.4 from the measured value, and mostly too low. None of those was a metal or a magnet, or held hydrogen."}, "notes": ["The crystal is taken as perfectly ordered, and any mixing of its elements on one kind of site, as in a solid solution, would usually lower the conductivity, and greatly if their masses differ widely.", "The conductivity is a mean over directions, for the perfect lattice as it is at 0 K, whether or not that survives to this temperature.", "The force constants were fitted to the forces in 48 randomly displaced supercells, with Born charges found by perturbation theory with PBEsol+U, on the crystal as relaxed in that, with a U of 2.8 eV on Cr.", "The forces are those of the ferromagnetic state that was calculated, at 0 K. Heat that the spins carry is left out, and so is their scattering of phonons. That scattering would lower the lattice's part, above all where the spins are disordered. In our test at 300 K, MnF₂, MnO and MnTe, and NiO and Fe₂O₃ with a U, came out at 0.7 to 1.4 times their measured conductivities, but Cr₂O₃ at 3.4 times.", "The strongest bonds set the cubic forces' share, which says little of a loosely held atom.", "The carriers' medians are weighted by the heat that each mode carries, and that of the free path needn't be the product of the other two. These medians follow whichever modes still carry the heat, so more scattering can raise them.", "Branches are counted from the lowest at each wavevector.", "The phonons' mesh has 135 wavevectors, and a listed mode's share of the heat is that of all its equivalent wavevectors together. The modes nearest Γ also stand for the longer waves that the mesh misses, so their shares, and those of the lowest frequencies, depend on the mesh.", "Tunnelling between branches is in the conductivity, and is left out of the shares of the heat and of the medians.", "The grains' walls are taken to scatter every phonon. The values by axis within one grain have the bulk crystal's tunnelling.", "An element's sites are numbered in the order in which the structure lists them.", "The heat capacity and the diffusivity too are the vibrations' alone.", "Wavevectors q are in the reciprocal axes of the conventional cell.", "The remaining notes are on the crystal's structure and ground state.", "In our tests on oxides, the gap in r²SCAN with a U missed measured ones by 0.5 eV on average, and was about as often too wide as too narrow.", "r²SCAN+U can choose the wrong magnetic order, or give one to a crystal that really has none."], "caution": "Some of these results are doubtful; see the notes after them.", "values": {"conductivity_W_per_m_K": 1.6, "conductivity_by_axis_W_per_m_K": {"a": 1.4, "b": 1.4, "c": 1.9}, "isotopically_pure_conductivity_W_per_m_K": 1.6, "conductivity_in_100_nm_grains_W_per_m_K": 1.4, "conductivity_by_axis_within_one_100_nm_grain_W_per_m_K": {"a": 1.3, "b": 1.3, "c": 1.7}, "frequency_below_which_heat_is_carried_in_100_nm_grains_cm-1": {"50%": 61, "90%": 228}, "percent_of_heat_by_the_lowest_three_branches_in_100_nm_grains": 78, "lattice_thermal_diffusivity_mm2_per_s": 0.53, "isochoric_heat_capacity_MJ_per_m3_K": 3.0, "heat_carriers": {"median_free_path_nm": 11, "median_speed_km_per_s": 3.2, "median_lifetime_ps": 3.3, "percent_of_heat_capacity_that_carries_half_the_heat": 0.43}, "frequency_below_which_heat_is_carried_cm-1": {"50%": 59, "90%": 196}, "percent_of_heat_by_frequency_cm-1": {"0 to 50": 37, "50 to 100": 45, "100 to 150": 5, "150 to 200": 3, "200 to 250": 2, "250 to 300": 2, "300 to 350": 1, "over 350": 4}, "percent_of_heat_by_branch": {"1": 29, "2": 30, "3": 22, "4": 1, "5": 0, "6": 0, "7 to 96": 18}, "modes_that_carry_the_most_heat": [{"branch": 3, "at": "q = (1/3, 0, 0)", "equivalent_wavevectors": 6, "frequency_cm-1": 62, "speed_km_per_s": 5.3, "lifetime_ps": 3.5, "percent_of_heat": 8.9}, {"branch": 2, "at": "q = (1/3, 0, 0)", "equivalent_wavevectors": 6, "frequency_cm-1": 40, "speed_km_per_s": 3.6, "lifetime_ps": 5.3, "percent_of_heat": 6.4}, {"branch": 1, "at": "q = (1/3, 0, 0)", "equivalent_wavevectors": 6, "frequency_cm-1": 33, "speed_km_per_s": 3.1, "lifetime_ps": 7.2, "percent_of_heat": 6.3}, {"branch": 2, "at": "q = (0, 1/3, 1/5)", "equivalent_wavevectors": 6, "frequency_cm-1": 46, "speed_km_per_s": 3.3, "lifetime_ps": 7.1, "percent_of_heat": 5.6}, {"branch": 3, "at": "q = (0, 0, 1/5)", "equivalent_wavevectors": 2, "frequency_cm-1": 51, "speed_km_per_s": 6.5, "lifetime_ps": 5.7, "percent_of_heat": 4.9}, {"branch": 1, "at": "q = (0, 1/3, 1/5)", "equivalent_wavevectors": 6, "frequency_cm-1": 43, "speed_km_per_s": 3.3, "lifetime_ps": 6.2, "percent_of_heat": 4.9}, {"branch": 2, "at": "q = (1/3, 0, 1/5)", "equivalent_wavevectors": 6, "frequency_cm-1": 46, "speed_km_per_s": 3.3, "lifetime_ps": 5.8, "percent_of_heat": 4.5}, {"branch": 3, "at": "q = (1/3, 0, 1/5)", "equivalent_wavevectors": 6, "frequency_cm-1": 77, "speed_km_per_s": 4.9, "lifetime_ps": 1.9, "percent_of_heat": 3.4}], "heat_capacity_weighted_anharmonic_linewidth_percent_of_frequency": 4.3, "cubic_forces_at_classical_thermal_displacements_percent_of_harmonic": 19, "four_phonon_percent_of_heat_carrying_phonons_scattering": 11, "tunnelling_percent_of_conductivity": 33}, "structure": {"cell": {"a": 12.069, "c": 9.062}, "sites": [["Sr", "18f", 0.0409, 0.4722, 0.3053], ["Sc", "3a", 0, 0, 0], ["Cr", "3b", 0, 0, 0.5], ["B", "18f", 0.0559, 0.1887, 0.2361], ["O", "18f", 0.0093, 0.2644, 0.1874], ["O", "18f", 0.0294, 0.8767, 0.1425], ["O", "18f", 0.0463, 0.1575, 0.3846]], "relaxed_in": "r²SCAN+U (U = 1 eV on Cr)", "starting_structure": "a calculated one from the Materials Cloud three-dimensional crystals database, as copied in the data set Massive Atomic Diversity"}, "ground_state": {"method": "r²SCAN+U", "program": "dft", "energy_above_hull_meV_per_atom": 0, "magnetic_order": "ferromagnetic", "kind_of_order_is_decided_in_this_method": false}, "notes_on_the_results": {"notes": ["The conductivity would be 10% higher without four-phonon scattering, and unchanged in the relaxation-time approximation.", "Our own correction for the longest sound waves, which phono3py's mesh samples poorly, gives 15% of the conductivity.", "Tunnelling isn't calculated again for the mean values without four-phonon scattering, with one isotope of each element and in grains, but is held at 0.53 W/(m K).", "By the fitted force constants, the lowest optical mode at Γ is 104 cm⁻¹, moving the atoms mostly perpendicular to c, with 95% of its kinetic energy on Sr; and the lowest mode of the waves that double the cell, at q = (1/2, 0, 1/2), is 69 cm⁻¹, with 70% of its kinetic energy on Sr and 20% on O (11% on O3).", "At 600 K its phonons are strongly damped. Heat then also shifts their frequencies, which is left out, and can change the value by a third or more.", "A separate calculation of its harmonic spectrum, by frozen waves, found no imaginary mode at its own wavevectors.", "The remaining notes are on the crystal's structure and ground state.", "The magnetic order is undecided, since the lowest states are too close to rank with confidence. The spins lie 7.6 Å or more apart and hardly couple, so they would be paramagnetic at all but the lowest temperatures."]}, "run_times": {"this_property": ["Drawing of randomly displaced supercells: 4 s on 4 vCPUs (AMD EPYC).", "r²SCAN+U single point, 52 runs (spin-polarised): from 17 s (128 atoms, 2 k-points) to 1.9 min (160 atoms, 2×2×2 k-mesh) on 16 vCPUs (AMD EPYC), summing to 36 min.", "PBEsol+U single point (32 atoms, 3×3×3 k-mesh, spin-polarised): 16 s on 4 vCPUs (AMD EPYC).", "PBEsol+U single point (32 atoms, 100 k-points, spin-polarised): 17 s on 16 vCPUs (AMD EPYC).", "PBEsol+U relaxation (32 atoms, 3×3×3 k-mesh, spin-polarised, 6 steps): 15 s on 16 vCPUs (AMD EPYC).", "PBEsol+U single point with band energies, 2 runs (32 atoms, 100 k-points, spin-polarised): 21 s (bands at 33 k-points) and 24 s (bands at 52 k-points) on 16 vCPUs (AMD EPYC).", "PBEsol+U DFPT permittivity and Born charges with their ground state (32 atoms, 3×3×3 k-mesh, 4×4×4 k-mesh for the field's response in a reduced basis, spin-polarised): 3.1 min on 16 vCPUs (AMD EPYC).", "phono3py and FourPhonon, phonon Boltzmann transport with three-phonon scattering and randomly sampled four-phonon processes, after a fit of force constants to given forces (32 atoms, 135 three-phonon q-points): 8.1 min on 16 vCPUs (AMD EPYC).", "Together these used 13 vCPU-hours."]}}